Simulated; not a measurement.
{"formula": "V2O3", "space_group": "R-3c", "property": "surface energy and work function", "of": {"face": "(0 1 -1 2)", "termination": "O, with V at 0.44 Å beneath it as cut"}, "method": {"name": "r²SCAN on a slab", "program": "dft", "known_error": "In our r²SCAN tests on four faces of Fe and Ni, work functions were 0.25 to 1.0 eV too low, and Fe's mean surface energy matched measurement; other magnets' are untested."}, "notes": ["The slab was started in the crystal's magnetic order, and no other was tried at the face.", "The surface stress is rough: in our test on one face of a metal, it went from 0.8 to 1.9 N/m with the mesh and the thickness.", "The moments are sizes, for each element's outermost atoms, however deep those lie. Each is within a sphere whose radius is about 0.4 of its atom's shortest bond, so a change in that bond at the face changes the value by that alone.", "The cut breaks 14.5 V–O (1.96 Å) bonds per nm², for the two new faces together.", "The slab's atoms weren't shaken in DFT, so any distortion that orders the orbitals at the face may have been missed. In our tests with a U on six faces whose ions have a choice of orbitals, shaking lowered two surface energies, by 12 and 23%.", "The slab is bare and stoichiometric. A learned potential (PET-OMat) chose its cut and starting positions, from which r²SCAN relaxed it. A reconstruction may have been missed, and no other thickness was tried.", "The remaining notes are on the crystal's structure and ground state.", "Without a U, r²SCAN can turn an insulating oxide or halide with moments into a metal.", "r²SCAN can give a metal moments that are too large, or that the real one lacks, and can choose the wrong order."], "caution": "Some of these results are doubtful; see the notes after them.", "values": {"surface_energy_J_per_m2": 1.38, "work_function_eV": 3.88, "tensile_surface_stress_averaged_over_directions_N_per_m": 0.4, "outer_atoms_move_out_from_slab_middle_A": {"O": -0.06}, "moment_within_spheres_of_topmost_atoms_μB": {"V": 1.34}, "their_moment_within_spheres_in_the_crystal_μB": {"V": 1.37}}, "measured": ["Measured on V2O3 (R-3c): work function 4.9 eV (average for clean surface)."], "structure": {"cell": {"a": 4.958, "c": 13.96}, "sites": [["V", "12c", 0, 0, 0.1539], ["O", "18e", 0.3124, 0, 0.25]], "relaxed_in": "r²SCAN", "starting_structure": "a measured one from the Crystallography Open Database", "slab": {"atoms": 40, "thickness_A": 14.4, "surface_cell": {"a": 4.99, "b": 5.51, "gamma": 90.0}}}, "ground_state": {"method": "r²SCAN", "program": "dft", "energy_above_hull_meV_per_atom": 0, "magnetic_order": "antiferromagnetic", "kind_of_order_is_decided_in_this_method": false}, "notes_on_the_results": {"notes": ["In r²SCAN+U (U = 1 eV on V) the crystal has a gap of 0.77 eV. Here it's relaxed and cut without the U, since our slabs can't be started from the orbitals that it fills with one. The slab's d or f electrons may still have settled in other orbitals than the crystal's, which isn't checked directly.", "The remaining notes are on the crystal's structure and ground state.", "The magnetic order is undecided, since the states that were compared may fill their orbitals differently.", "In its magnetic order, a distortion strains the crystal by up to 1.6% and shifts atoms by up to 0.04 Å, which is averaged out in the structure that is given."]}, "run_times": {"this_property": ["The learned potential PET-OMat, first guess at the structure, which DFT may not use (20 atoms): 11 s on 4 vCPUs (AMD EPYC).", "The learned potential PET-OMat, screening and relaxations of candidate slabs, 4 runs: from 44 s (at most 96 atoms, 1 face) to 5.5 min (at most 159 atoms, 5 faces) on 16 vCPUs (AMD EPYC), summing to 11 min.", "r²SCAN relaxation in a fixed cell, 3 runs (spin-polarised, cell with vacuum): from 7.7 min (40 atoms, 56 k-points, 5 steps) to 45 min (60 atoms, 35 k-points, 20 steps) on 16 vCPUs (AMD EPYC), summing to 67 min.", "r²SCAN single point, 6 runs (spin-polarised): from 75 s (20 atoms, 1,078 k-points) to 16 min (60 atoms, 70 k-points, cell with vacuum) on 16 vCPUs, summing to 32 min.", "r²SCAN single point with band energies (60 atoms, 70 k-points, bands at 29 k-points, spin-polarised, cell with vacuum): 20 min on 16 vCPUs (Intel Xeon).", "Together these used 35 vCPU-hours.", "These runs were for 3 cuts of its faces together."]}}